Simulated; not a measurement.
{"formula": "SrCa3Mg8", "space_group": "R3m", "property": "surface energy and work function", "of": {"face": "(0 0 0 1)", "terminations": ["3 Mg, with Ca at 1.92 Å, Mg at 2.53 Å, Ca at 3.16 Å, 3 Mg at 5.06 Å and Ca at 6.97 Å beneath it as cut", "Sr, with Mg at 0.65 Å beneath it as cut"]}, "method": {"name": "r²SCAN on a slab", "program": "dft", "known_error": "In our r²SCAN tests, work functions were 0.2 eV too low on average and up to 0.7 (37 faces of 16 crystals), and five elements' mean surface energies within 21% of measurement; compounds' are untested."}, "notes": ["The surface stress is rough: in our test on one face of a metal, it went from 0.8 to 1.9 N/m with the mesh and the thickness.", "The cut breaks 17.6 Sr–Mg (3.69 Å), 8.8 Ca–Mg (3.75 Å), 8.8 Mg–Mg (3.17 Å) and 2.9 Sr–Ca (3.87 Å) bonds per nm², for the two new faces together.", "The slab's two sides differ, so its energy and stress are their means, and any pair of numbers is in the order of the terminations.", "The slab is bare and stoichiometric. A learned potential (PET-OMat) chose its cut and starting positions, from which r²SCAN relaxed it, with its middle held. A reconstruction may have been missed, and no other thickness was tried."], "structure": {"cell": {"a": 6.272, "c": 30.747}, "sites": [["Sr", "3a", 0, 0, 0], ["Ca", "3a", 0, 0, 0.1258], ["Ca", "3a", 0, 0, 0.4996], ["Ca", "3a", 0, 0, 0.6236], ["Mg", "3a", 0, 0, 0.3121], ["Mg", "3a", 0, 0, 0.8124], ["Mg", "9b", 0.1663, 0.8337, 0.3968], ["Mg", "9b", 0.1674, 0.8326, 0.8946]], "relaxed_in": "r²SCAN", "starting_structure": "a calculated one from the Alexandria database", "slab": {"atoms": 24, "thickness_A": 20.5, "surface_cell": {"a": 6.27, "b": 6.27, "gamma": 120.0}}}, "values": {"mean_surface_energy_J_per_m2": 0.69, "work_function_eV": [3.75, 2.73], "mean_tensile_surface_stress_averaged_over_directions_N_per_m": 0.5, "outer_atoms_move_out_from_slab_middle_A": [{"Mg": -0.08}, {"Sr": 0.12}]}, "ground_state": {"method": "r²SCAN", "program": "dft", "energy_above_hull_meV_per_atom": 7, "magnetic_order": "none"}, "notes_on_the_results": {"notes": ["Another cut of this face gives 0.73 J/m², as the mean of its two sides."]}, "run_times": {"this_property": ["The learned potential PET-OMat, first guess at the structure, which DFT may not use (12 atoms): 9 s on 4 vCPUs (AMD EPYC).", "The learned potential PET-OMat, screening and relaxations of candidate slabs, 3 runs (at most 112 atoms): from 40 s (1 face) to 2.6 min (12 faces) on 16 vCPUs, summing to 4.5 min.", "r²SCAN relaxation in a fixed cell, 6 runs (cell with vacuum, 4 steps): from 20 s (24 atoms, 36 k-points) to 89 s (48 atoms, 24 k-points) on 16 vCPUs (AMD EPYC), summing to 4.3 min.", "r²SCAN single point, 10 runs: from 13 s (24 atoms, 81 k-points, cell with vacuum) to 2.0 min (24 atoms, 315 k-points) on 16 vCPUs (AMD EPYC), summing to 7.8 min.", "Together these used 4.4 vCPU-hours.", "These runs were for 6 cuts of its faces together."]}}